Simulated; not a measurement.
{"material": "amorphous Si₁₇Sb₁₄Te₆₉", "family": "chalcogenide glasses", "design": {"Ge": 0, "As": 0, "Sb": 14, "Si": 17, "Ga": 0, "chalcogens": {"Te": 100}}, "nominal_atomic_percent": {"Si": 17, "Sb": 14, "Te": 69.0}, "method": "One small cell of this glass, which a learned potential quenched from the melt. r²SCAN-D3 in the DFT code relaxed the atoms without spin, in a cell whose volume the potential had set, and HSE06 was run on the result. A gap lies between a cell's highest filled and lowest empty levels at Γ. The gap without tail states leaves about four orbitals per hundred atoms out of each band. The formation energy is from the elements' crystals, with no correction. The quench is many orders of magnitude faster than any real melt's, and the glass has no hydrogen or pores, so a deposited film may be denser or lighter. This composition may crystallise or unmix when it is really melted. In tests r²SCAN-D3 lowered the potential's resting cells by 20 to 75 meV/atom, so the potential's structures are approximate. No glass with Sb and without Ge was compared with measurements. In such selenides this potential has given Sb four Se at 2.72 Å, where measured Ge–Ga–Sb–Se glasses have three at 2.58 Å, so this network may be its artefact.", "check_against_measurements": "None of these values has been checked against measurements.", "atoms_in_the_cell": {"Sb": 10, "Si": 14, "Te": 55}, "shows_crystalline_order": false, "formation_energy_ev_per_atom": 0.029, "r2scan_gap_ev": 0.842, "r2scan_gap_without_tail_states_ev": 1.156, "hse06_gap_ev": 1.224, "hse06_gap_without_tail_states_ev": 1.515, "relaxation": {"converged": true, "steps": 16, "energy_change_ev": -2.134, "largest_force_left_ev_per_angstrom": 0.027}, "structure_from_the_learned_potential": {"cubic_cell_side_angstrom": 14.193, "positions_angstrom": {"Sb": [[0.019, 3.096, 9.418], [5.254, 2.29, 13.122], [10.089, 12.187, 2.495], [4.918, 11.583, 2.564], [2.506, 10.506, 11.31], [3.863, 11.022, 6.912], [13.647, 11.792, 0.795], [0.23, 1.705, 13.955], [6.87, 0.79, 2.568], [1.09, 13.388, 4.311]], "Si": [[3.113, 8.616, 7.618], [10.347, 6.51, 2.417], [9.177, 6.832, 13.07], [3.928, 8.855, 9.813], [8.811, 0.919, 11.458], [4.335, 8.237, 3.995], [0.128, 4.252, 5.804], [7.6, 1.479, 9.442], [2.855, 8.088, 0.5], [9.024, 12.243, 9.387], [2.552, 0.576, 11.376], [0.875, 2.771, 4.094], [7.318, 7.4, 10.517], [9.317, 10.037, 8.5]], "Te": [[11.266, 1.627, 11.188], [8.436, 5.646, 0.993], [1.97, 3.018, 12.038], [4.464, 2.103, 1.711], [11.359, 13.156, 8.951], [11.279, 8.735, 5.422], [0.869, 8.842, 1.861], [6.417, 2.93, 6.221], [8.485, 12.614, 11.81], [4.879, 6.729, 10.754], [8.658, 3.136, 7.844], [3.404, 0.517, 8.993], [4.308, 6.903, 6.167], [11.64, 7.327, 13.237], [12.769, 11.391, 3.475], [0.316, 8.894, 12.022], [12.357, 11.245, 10.737], [9.554, 14.191, 4.49], [5.416, 10.876, 9.389], [1.564, 12.256, 8.013], [1.795, 4.479, 7.683], [13.101, 5.46, 10.455], [7.077, 12.593, 0.941], [8.006, 8.974, 12.365], [10.138, 2.568, 3.57], [11.348, 8.924, 9.487], [12.505, 5.056, 2.376], [2.81, 1.444, 4.99], [9.595, 10.837, 6.083], [4.451, 13.807, 12.759], [12.255, 3.284, 6.985], [9.445, 6.707, 4.762], [7.594, 3.844, 3.862], [1.769, 13.289, 1.573], [6.468, 9.523, 3.719], [0.649, 8.118, 7.716], [13.211, 1.106, 3.849], [13.69, 6.364, 4.567], [11.98, 3.122, 13.485], [11.621, 5.85, 8.175], [5.573, 13.434, 4.606], [11.058, 8.724, 1.386], [5.337, 2.566, 9.837], [11.482, 13.671, 0.558], [1.413, 3.783, 1.844], [7.744, 8.076, 8.123], [0.356, 13.646, 11.86], [4.274, 6.638, 2.021], [8.064, 2.049, 13.581], [13.803, 10.515, 6.808], [8.706, 5.366, 11.073], [2.359, 9.862, 4.1], [1.685, 6.638, 12.956], [7.374, 13.574, 8.028], [4.101, 10.001, 13.625]]}}, "structure_relaxed_by_dft": {"cubic_cell_side_angstrom": 14.193, "positions_angstrom": {"Sb": [[0.028, 3.202, 9.156], [5.343, 2.225, 13.115], [10.192, 12.387, 2.77], [4.928, 11.348, 2.094], [2.927, 10.136, 11.554], [3.586, 11.161, 7.242], [13.681, 12.056, 1.116], [14.118, 1.83, 14.087], [6.677, 0.636, 2.742], [1.864, 13.716, 4.327]], "Si": [[3.107, 8.592, 7.523], [10.187, 6.593, 2.564], [9.17, 7.088, 13.146], [4.012, 8.585, 9.705], [8.788, 0.913, 11.415], [4.413, 8.072, 3.838], [0.119, 4.519, 5.58], [7.492, 1.42, 9.426], [2.726, 7.643, 0.572], [9.006, 12.237, 9.357], [2.513, 0.385, 11.509], [0.88, 2.93, 4.018], [7.431, 7.25, 10.417], [9.306, 10.061, 8.427]], "Te": [[11.304, 1.43, 11.105], [8.256, 5.991, 1.046], [1.87, 2.828, 12.134], [4.55, 2.143, 1.593], [11.326, 13.116, 8.747], [11.066, 8.849, 5.232], [0.936, 9.037, 1.715], [6.451, 3.034, 6.29], [8.562, 12.606, 11.779], [5.061, 6.384, 10.398], [8.485, 3.423, 8.194], [3.105, 0.454, 9.0], [4.574, 7.02, 6.146], [11.48, 7.928, 13.539], [12.924, 11.73, 3.816], [0.466, 8.935, 12.272], [12.472, 11.37, 10.555], [9.554, 0.111, 4.814], [5.485, 10.656, 9.283], [1.379, 11.747, 8.942], [1.761, 4.824, 7.511], [12.726, 5.227, 10.374], [7.334, 12.656, 1.041], [7.877, 9.034, 12.131], [10.163, 2.543, 3.725], [11.308, 9.018, 9.464], [12.282, 5.141, 2.344], [3.06, 2.018, 4.9], [9.275, 10.824, 5.987], [4.616, 13.726, 12.61], [12.307, 3.374, 6.773], [9.306, 6.633, 4.931], [7.672, 3.848, 3.929], [1.879, 13.589, 1.491], [6.508, 9.327, 3.251], [0.62, 8.01, 7.38], [13.5, 1.02, 4.383], [13.686, 6.628, 4.34], [11.811, 3.339, 13.164], [11.607, 5.875, 7.871], [5.11, 13.097, 4.396], [11.041, 8.9, 1.978], [5.097, 2.406, 9.397], [11.42, 13.856, 0.745], [1.133, 3.804, 1.651], [7.883, 8.018, 8.071], [0.48, 13.3, 12.154], [3.802, 6.145, 2.32], [8.183, 2.095, 13.54], [14.191, 10.684, 6.767], [8.942, 5.425, 11.256], [2.557, 9.829, 3.814], [1.438, 6.431, 12.934], [7.398, 13.564, 7.938], [4.527, 9.026, 13.704]]}}, "run_times": ["a learned potential's quench at 0.5 K/ps in LAMMPS, 4 melts to a run, 4 runs (400 atoms): 5,783 to 5,879 s each on 4 vCPUs (AMD EPYC).", "a learned potential's quench of 6 small cells in LAMMPS (83 atoms): 315 s on 4 vCPUs (AMD EPYC).", "r²SCAN-D3 relaxation, 6 runs (76 to 83 atoms): 145 to 356 s each on 16 vCPUs (AMD EPYC).", "r²SCAN-D3 single point, 6 runs (76 to 83 atoms): 10 to 16 s each on 16 vCPUs (AMD EPYC).", "HSE06 single point, 6 runs (76 to 83 atoms): 30 to 55 s each on 16 vCPUs (AMD EPYC)."]}